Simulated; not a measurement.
{"formula": "BiSiSe3", "space_group": "R-3", "property": "spin–orbit splittings at the band edges", "method": {"name": "r²SCAN with spin–orbit coupling", "program": "dft", "known_error": "In our tests on 11 semiconductors with no atom heavier than tellurium, r²SCAN's split-off energies were typically 5% under the measured ones (in Carrier and Wei, arXiv:cond-mat/0403409), while its gaps are usually too narrow, and its spin splittings have had only one test against measurement (Sakano et al., arXiv:1205.3005)."}, "notes": ["The bands, and so the gap, were made self-consistent with spin–orbit coupling, with no atom moved.", "The crystal has an inversion, which with time reversal keeps every level twofold, so no band's spins are split.", "Coordinates of k are in the reciprocal axes of the conventional cell.", "The remaining notes are on the crystal's structure and ground state.", "The ground state's two gaps alone don't show whether spin–orbit coupling has inverted the bands.", "Without spin–orbit coupling, the gap in r²SCAN+rVV10 of a compound of Pb, Bi or Po can be far wider than the real one, as it is in PbTe and Bi₂Te₃.", "With spin–orbit coupling a gap in r²SCAN+rVV10 is usually too narrow, unless the bands are inverted, so it needn't be nearer the real one than the gap without."], "caution": "Some of these results are doubtful; see the notes after them.", "structure": {"cell": {"a": 6.797, "c": 20.546}, "sites": [["Bi", "6c", 0, 0, 0.167], ["Si", "6c", 0, 0, 0.4442], ["Se", "18f", 0.0017, 0.3206, 0.5908]], "relaxed_in": "r²SCAN+rVV10", "starting_structure": "a guess, made by putting other elements into another crystal's structure, and relaxing or resizing it with learned potentials"}, "values": {"r²SCAN_gap_without_the_coupling_eV": 1.07, "r²SCAN_gap_with_the_coupling_eV": 0.53, "valence_top_at": "zone-boundary point k = (0, 0, 1.5)", "conduction_bottom_at": "zone-boundary point k = (0, 0, 1.5)", "valence_spin_splitting_meV": 0, "valence_spin_splitting_coefficient_α_eV_Å": 0, "conduction_spin_splitting_meV": 0, "conduction_spin_splitting_coefficient_α_eV_Å": 0}, "ground_state": {"method": "r²SCAN+rVV10", "program": "dft", "energy_above_hull_meV_per_atom": 0, "magnetic_order": "none"}, "notes_on_the_results": {"notes": ["In so narrow a gap the coupling may have inverted the bands, which this calculation doesn't check.", "Without the coupling, neither edge is a threefold level that lies clear of the other bands, so no split-off energy is given."]}, "run_times": {"this_property": ["r²SCAN single point, 2 runs (10 atoms): 4 s (50 k-points) and 8 s (196 k-points) on 4 vCPUs (AMD EPYC).", "r²SCAN single point with band energies, 2 runs (10 atoms, 50 k-points): 4 s (bands at 3 k-points) and 8 s (bands at 36 k-points) on 4 vCPUs (AMD EPYC).", "r²SCAN+SOC single point with band energies (10 atoms, 50 k-points, with a search for the band edges): 76 s on 16 vCPUs (AMD EPYC).", "Together these used 22 vCPU-minutes."]}}